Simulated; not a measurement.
{"formula": "LaNiBN", "space_group": "P4/nmm", "property": "dilute substitutional solute", "of": {"solute": "Ti"}, "method": {"name": "r²SCAN supercell, relaxed in a fixed cell and corrected for its strain", "program": "dft", "known_error": "In pure non-magnetic metals, plain r²SCAN missed 22 measured heats of solution by 0.13 eV on average and up to 0.5, 32 changes of volume by 0.6 Å³ and up to 3.8, with transition metals' the worst, and 18 bindings with a vacancy by 0.07 eV and up to 0.2, and all three heats at saturation were 0.3 to 0.7 eV too high; no compound was checked."}, "notes": ["One atom of Ti took the place of one of Ni or B or La or N in a supercell of 64 atoms that repeats every 10.5 Å, and the atoms were relaxed in the fixed cell. Each of four unlike sites was calculated."], "caution": "Some of these results are doubtful; see the notes after them.", "structure": {"origin_choice": 2, "cell": {"a": 3.736, "c": 7.437}, "sites": [["La", "2c", 0.25, 0.25, 0.3231], ["Ni", "2a", 0.75, 0.25, 0], ["B", "2c", 0.25, 0.25, 0.8589], ["N", "2c", 0.25, 0.25, 0.6645]], "relaxed_in": "r²SCAN", "starting_structure": "a calculated one from the Materials Project"}, "values": {"replaces": "Ni", "heat_of_solution_from_its_element_eV": 0.33, "chemical_potential_of_the_replaced_atom_for_that_heat_from_its_element_eV": -0.26, "heat_of_solution_at_saturation_eV": 2.4, "change_of_volume_Å3_per_solute_atom": 10.7}, "ground_state": {"method": "r²SCAN", "program": "dft", "energy_above_hull_meV_per_atom": 4, "magnetic_order": "none"}, "notes_on_the_results": {"notes": ["Its heat of solution on Ni is 0.33 eV, counted from ω-Ti (space group P6/mmm, lower in r²SCAN than its usual form). That is for the growth of the host that favours the solute most, with a chemical potential, counted from the element at 0 K, of −0.26 eV for Ni, in equilibrium with solid LaNi₃B from the Materials Project, solid La₂NiB₁₀ (structure by analogy) and solid LaNi₁₂B₆ from the Materials Project. The heat would be 0.42 eV on B, 1.19 eV on La and 4.55 eV on N, in the growth that favours each. At saturation the heat on Ni is 2.40 eV, with chemical potentials, counted from the elements at 0 K, of −2.07 eV for Ti and −0.26 eV for Ni, in equilibrium with solid LaNi₃B from the Materials Project, solid La₂NiB₁₀ (structure by analogy), solid LaNi₁₂B₆ from the Materials Project and solid TiB₂ from the Materials Project. That heat depends on how stable solid La₂NiB₁₀ really is, for which only a predicted structure was used. The higher the heat at saturation, the less dissolves.", "With the Ti on Ni, relaxing moves the nearest atoms: 4 B by 0.10 Å outwards. The Ti stays on the site, and as nearest neighbours has 4 B at 2.24 Å and 4 Ni at 2.62 Å. By the cell's stress and the host's bulk modulus, each atom of Ti would swell the crystal by 10.7 Å³, or 82% of a mean atom's volume. For the fixed cell's strain, 0.05 eV has been taken off its energy there. For a large misfit, larger cells changed the heats by up to 0.2 eV in our three tests, and may change them by more. The Ti has next to no moment.", "On B the Ti would change the volume by +16.1 Å³, ends 0.69 Å off the site, has next to no moment, and has 1 N at 1.92 Å. On La it would change the volume by −11.9 Å³, has a moment of 0.62 μB, and has 5 N at 2.08 to 2.47 Å, 4 B at 2.98 Å and 4 Ni at 3.24 Å. On N it would change the volume by +12.9 Å³, has a moment of 0.85 μB, and has 1 B at 2.10 Å and 2 La at 2.50 Å.", "No site between the atoms was calculated. Each cell was relaxed again after the Ti had been pushed 0.3 Å off its place, so that no symmetry could hold it. That lowered the cell's energy by 0.13 eV for the lone Ti on N, and the results above are for that form. A lower form may still have been missed. Zero-point motion and the entropy of vibrations are left out."]}, "run_times": {"this_property": ["Choice of a supercell: 3 s on 16 vCPUs (AMD EPYC).", "r²SCAN single point, 3 runs (8 atoms, 1,536 k-points): 18 to 19 s each on 4 vCPUs, summing to 55 s.", "r²SCAN single point, 10 runs (64 atoms): from 44 s (3×3×3 k-mesh, spin-polarised) to 6.6 min (192 k-points, spin-polarised) on 16 vCPUs (AMD EPYC), summing to 21 min.", "r²SCAN single point (64 atoms, 192 k-points, spin-polarised): 8.3 min on 32 vCPUs (AMD EPYC).", "r²SCAN relaxation in a fixed cell, 17 runs (64 atoms, 3×3×3 k-mesh): from 37 s (5 steps) to 8.1 min (spin-polarised, 14 steps) on 16 vCPUs (AMD EPYC), summing to 40 min.", "Together these used 21 vCPU-hours.", "Its runs, timed or not, include those on the perfect crystal, but not any shared ones behind its elements' energies and its competing phases."]}}